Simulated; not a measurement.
{"title": "The resistivity that dilute Nb adds to NiAl", "method": "Plane-wave PAW DFT in our DFT code, at 570 eV with a Fermi–Dirac smearing of 0.1 eV. In a small cell of 64 sites, r²SCAN relaxed each defect from one or more shaken starts with no symmetry, and the lowest end was searched for lower electronic and magnetic states in each functional but LAK, which is run without spin, and only where r²SCAN finds no moment. A moment that gains under 0.01 eV is dropped. That form, and up to two within 0.2 eV of it, were then relaxed with their symmetry held in a large cell of 216 sites at the crystal's own lattice, which chose between them. The resistivity is that of a lone defect in the infinite metal, to all orders in the large cell's self-consistent potential (on 4×4×4 k-points), and is averaged over its equivalent sites and orientations. One at.% is one defect for each 100 of the crystal's atoms. PBEsol, RPBE and LAK take the same structure, scaled to their own volume of the crystal. It's the cold, dilute limit, with no phonons, clusters or Kondo effect, and with no spin–orbit coupling unless that is named.", "our tests": "In our r²SCAN tests on about ten symmetric defects in six good metals, a denser mesh or a smearing of 0.04 eV changed the resistivity by at most 2%, and a cell of half the size by at most 4% (or 5% for one very weak scatterer). On 28 impurities' places, about twice as many fresh starts of the same kinds found nothing lower by more than about 0.01 eV, but other kinds of start often did. The functionals' spread is no bound on the error. Where H, B, C, N, O, F, P, S, Cl or Ar stands for a host atom, it was also searched from farther off that site. That found a lower form or pair at about one site in five, as their records say. Other guests had that search only in a few roomy hosts. About 600 of the searched sites also had a wider search in VASP, which led to a still lower form or pair at about 4% of them, so some of the rest probably have one too.", "lab check": "This method passed its lab check on elemental metals. The main method differed from the measured residual resistivities of 67 solutes and vacancies, in 12 elemental metals, by 30% on average, where our limit for passing is 35%. The 6 vacancies were off by a factor of 1.6 on average (5 too high), and the 12 solutes in cobalt by a factor of 1.6 on average (11 too low). The worst was a magnetic solute, too low by a factor of 4.9 in r²SCAN, but within a quarter in three other functionals. The main method differed from 6 less certain values, among them Ru's only two, by a factor of 2.3 on average. We found no measurement for Rh, Ir or a compound.", "host": {"formula": "NiAl", "structure": "CsCl type", "space group": "Pm-3m (221)", "a, b and c in r²SCAN, Å": [2.864, 2.864, 2.864]}, "defects": [{"defect": "Nb on the Ni site", "the added resistivity in the dilute limit, in µΩ·cm per at.%, as a mean over directions": {"r²SCAN": 19.7, "PBEsol": 19.6, "RPBE": 19.7, "LAK": 19.7}, "the methods' range, as % of their mean": 1, "that resistivity from the small cell, in r²SCAN": {"relaxed": 19.4, "with the host's atoms left on their sites": 17.5}, "the relaxed defect, in r²SCAN": {"nearest atoms' distances from it, Å (and those of their sites in the perfect crystal)": ["8 Al at 2.60 (2.48)", "6 Ni at 2.88 (2.86)"], "largest move of a host atom, Å": 0.12, "swelling of the crystal at a fixed number of sites, Å³, from the stress": 12.5, "Bader charge, e": -1.2, "host atoms' median Bader charges, e": {"Ni": -1.94, "Al": 1.94}}, "search": {"starts": 1}}, {"defect": "Nb on the Al site", "the added resistivity in the dilute limit, in µΩ·cm per at.%, as a mean over directions": {"r²SCAN": 10.9, "PBEsol": 11.3, "RPBE": 11.1, "LAK": 10.4}, "the methods' range, as % of their mean": 8, "that resistivity from the small cell, in r²SCAN": {"relaxed": 11.2, "with the host's atoms left on their sites": 11.2}, "the relaxed defect, in r²SCAN": {"nearest atoms' distances from it, Å (and those of their sites in the perfect crystal)": ["8 Ni at 2.51 (2.48)", "6 Al at 2.90 (2.86)"], "largest move of a host atom, Å": 0.04, "swelling of the crystal at a fixed number of sites, Å³, from the stress": 7.4, "Bader charge, e": 1.1, "host atoms' median Bader charges, e": {"Ni": -1.94, "Al": 1.94}}, "search": {"starts": 1}}], "where it sits": {"about": "Each place's energy over the lowest one's, in eV, with any host atom that it replaces returned to the crystal. Vibrations are left out, and this doesn't say how much dissolves. The energies depend on the host's chemical potentials, and are given at the two outer bounds, where one of its own point defects costs nothing. A compound that forms a second phase first can stop an eV or more short of either. A functional is left out if those defects lack it, or if in it they would form by themselves. A place that is lowest at both bounds is lowest at any composition, and otherwise these don't settle it.", "at the bound that is rich in Ni": {"on the Ni site": {"r²SCAN": 2.28, "PBEsol": 2.13, "RPBE": 1.89}, "on the Al site": {"r²SCAN": 0.0, "PBEsol": 0.0, "RPBE": 0.0}}, "at the bound that is rich in Al": {"on the Ni site": {"r²SCAN": 0.22, "PBEsol": 0.14, "RPBE": 0.08}, "on the Al site": {"r²SCAN": 0.0, "PBEsol": 0.0, "RPBE": 0.0}}, "halfway between those": {"on the Ni site": {"r²SCAN": 1.25, "PBEsol": 1.14, "RPBE": 0.98}, "on the Al site": {"r²SCAN": 0.0, "PBEsol": 0.0, "RPBE": 0.0}}}, "series": ["The resistivity of Nb in place of an atom in conductors for wiring", "The resistivity of foreign atoms on the Ni site of NiAl", "The resistivity of foreign atoms on the Al site of NiAl"], "structures, in r²SCAN": {"crystal": {"primitive vectors, Å": [[2.864, 0.0, 0.0], [0.0, 2.864, 0.0], [0.0, 0.0, 2.864]], "atoms, Å": ["Ni 0 0 0", "Al 1.432 1.432 1.432"], "supercell, in primitive vectors": [[3, 3, 3], [-3, 3, -3], [-3, -3, 3]]}, "Nb on the Ni site": {"place in the crystal, Å": [0.0, 0.0, 0.0], "nearest atoms, from there": ["Nb 0 0 0", "Al 1.501 -1.501 -1.501", "Al -1.501 1.501 1.501", "Al 1.501 1.501 1.501", "Al 1.501 1.501 -1.501", "Al 1.501 -1.501 1.501", "Al -1.501 -1.501 -1.501", "Al -1.501 -1.501 1.501", "Al -1.501 1.501 -1.501", "Ni 2.884 0 0", "Ni -2.884 0 0", "Ni 0 0 2.884", "Ni 0 0 -2.884", "Ni 0 2.884 0", "Ni 0 -2.884 0", "Ni 0 2.893 -2.893", "Ni 0 -2.893 2.893", "Ni 0 -2.893 -2.893", "Ni 2.893 2.893 0", "Ni 2.893 -2.893 0", "Ni 2.893 0 2.893", "Ni 2.893 0 -2.893", "Ni -2.893 0 2.893", "Ni -2.893 2.893 0", "Ni 0 2.893 2.893", "Ni -2.893 -2.893 0", "Ni -2.893 0 -2.893"]}, "Nb on the Al site": {"place in the crystal, Å": [1.432, 1.432, 1.432], "nearest atoms, from there": ["Nb 0 0 0", "Ni 1.449 -1.449 -1.449", "Ni 1.449 1.449 -1.449", "Ni 1.449 -1.449 1.449", "Ni -1.449 -1.449 -1.449", "Ni -1.449 -1.449 1.449", "Ni -1.449 1.449 -1.449", "Ni -1.449 1.449 1.449", "Ni 1.449 1.449 1.449", "Al 2.902 0 0", "Al -2.902 0 0", "Al 0 0 2.902", "Al 0 0 -2.902", "Al 0 2.902 0", "Al 0 -2.902 0", "Al 0 2.87 -2.87", "Al 0 -2.87 2.87", "Al 0 -2.87 -2.87", "Al 2.87 2.87 0", "Al 2.87 -2.87 0", "Al 2.87 0 2.87", "Al 2.87 0 -2.87", "Al -2.87 0 2.87", "Al -2.87 2.87 0", "Al 0 2.87 2.87", "Al -2.87 -2.87 0", "Al -2.87 0 -2.87"]}}, "run_times": ["r²SCAN relaxation of the perfect crystal in our DFT code (2 atoms): 6 s on 8 vCPUs (AMD EPYC).", "r²SCAN relaxations from several starts, without symmetry, in our DFT code, 2 runs (64 atoms): 690 to 885 s each on 16 vCPUs (Intel Xeon, Intel Xeon 6975P-C).", "r²SCAN search for lower electronic states in our DFT code, 2 runs (64 atoms): 285 to 318 s each on 16 vCPUs (Intel Xeon 6975P-C).", "PBEsol stresses of the perfect crystal, for its volume, in our DFT code (2 atoms): 8 s on 8 vCPUs (AMD EPYC).", "PBEsol search for lower electronic states in our DFT code, 2 runs (64 atoms): 71 to 161 s each on 16 vCPUs (AMD EPYC, AMD EPYC 9755).", "RPBE stresses of the perfect crystal, for its volume, in our DFT code (2 atoms): 9 s on 8 vCPUs (AMD EPYC).", "RPBE search for lower electronic states in our DFT code, 2 runs (64 atoms): 106 to 232 s each on 16 vCPUs (Intel Xeon 6975P-C, Intel Xeon Platinum 8259CL).", "r²SCAN relaxation in our DFT code, 2 runs (216 atoms): 122 to 189 s each on 16 vCPUs (Intel Xeon, Intel Xeon 6975P-C).", "r²SCAN residual resistivity in our DFT code, 6 runs (64 to 216 atoms): 39 to 544 s each on 16 vCPUs (Intel Xeon, Intel Xeon 6975P-C, Intel Xeon Platinum 8259CL).", "PBEsol residual resistivity in our DFT code, 2 runs (216 atoms): 162 to 206 s each on 16 vCPUs (AMD EPYC).", "RPBE residual resistivity in our DFT code, 2 runs (216 atoms): 309 to 628 s each on 16 vCPUs (Intel Xeon).", "LAK stresses of the perfect crystal, for its volume, in our DFT code (2 atoms): 10 s on 8 vCPUs (AMD EPYC).", "LAK residual resistivity in our DFT code, 2 runs (216 atoms): 424 to 810 s each on 16 vCPUs (Intel Xeon).", "r²SCAN single point on the perfect supercell in our DFT code, 2 runs (64 to 216 atoms): 8 to 26 s each on 16 vCPUs (AMD EPYC).", "PBEsol single point on the perfect supercell in our DFT code (216 atoms): 20 s on 16 vCPUs (AMD EPYC).", "RPBE single point on the perfect supercell in our DFT code (216 atoms): 25 s on 16 vCPUs (AMD EPYC).", "r²SCAN stresses of the perfect crystal, for its volume, in our DFT code (2 atoms): 9 s on 8 vCPUs (AMD EPYC)."]}